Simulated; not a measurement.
{"series": "a molecule that passivates one dangling bond and frees an H atom (at H168, a dangling bond on Si, backed by three N) in a stack of Si₃N₄ on the polar faces of Al₀.₂₅Ga₀.₇₅N, by the molecule", "what_changes": "the molecule", "about": "These values are gathered from the members' own records, and the series may have further members that aren't given here. A pair of members is compared in the methods that have both. The methods disagree on it if two put it in opposite orders, each by more than any stated margin, and it's otherwise too close to tell if one is within that margin. Signs are counted likewise. A percentage is null where the mean size is within the margin. Agreement between methods doesn't show that they're right.", "quantities": [{"quantity": "the barrier from the start, in eV", "methods_and_checks": ["Plane-wave PAW DFT, with waves that fade out about a cutoff of 510 eV and end at 561, the one k-point (¼, ¼, ¼) and 0.01 eV of Gaussian smearing. A learned potential proposed each route, and r²SCAN and HSE06 each relaxed its ends and its elastic band, unless a member's note says otherwise. The other hybrids are single points on HSE06's path, and the other functionals on r²SCAN's. Each member has its own lowest route, so the partner atoms can differ, as well as what the series changes. A route has a start and an end. Each is this route's own local minimum, with the reactants or the products side by side, and their lowest form can lie well under it. A site alone was relaxed once from the clean stack's structure, with no search for lower forms. Against 10 measured activation energies of H₂'s reaction with dangling bonds and of the H's loss, with zero-point terms, HSE06 was 0.35 eV off on average (16% of their size). That missed our marks, but beat predicting no change between like cases. The others' mean misses were: HISS 0.36 eV (17%), r²SCAN 0.39 eV (18%). At the Si and Ge of a channel, its barriers counted from H₂ in the gas were on average 0.33 eV too low (21%), and its energies to free an H atom 0.48 eV too high (18%). Some of the measured barriers count from H₂ dissolved in the oxide, which could move that first error by 0.1 eV (6%) either way. Those are all in Si, SiGe, SiC or SiO₂, and no other material's, passivant's or step's energy was checked."], "members": [{"member": "HF", "note": "In HSE06 and r²SCAN the H that is given off ends bonded to N5, and not as a free atom. In HSE06 the start lies under 0.03 eV below the top, and so is hardly a minimum. In r²SCAN the start reacted as it relaxed, so it was relaxed again with Si167–F293 held apart, at about a learned potential's distance. It is no minimum, and energies that count from it depend on that distance. In r²SCAN the program warned that the band's barrier is doubtful. In r²SCAN no point of the path is higher than its start, which stands for the top.", "HSE06": 0.01, "HISS": 0.02, "LC-ωPBE": 0.01, "r²SCAN": 0.0, "r²SCAN+rVV10": 0.0, "RPBE": 0.0}, {"member": "H₂", "note": "In r²SCAN another route's end, with the products placed otherwise, lies 0.18 eV under this one's, so the barrier from there is that much higher.", "HSE06": 0.57, "HISS": 0.58, "LC-ωPBE": 0.6, "r²SCAN": 0.57, "r²SCAN+rVV10": 0.57, "RPBE": 0.64}, {"member": "H₂O", "note": "In HSE06 and r²SCAN the H that is given off ends bonded to Si167, and not as a free atom.", "HSE06": 1.21, "HISS": 1.32, "LC-ωPBE": 1.3, "r²SCAN": 1.1, "r²SCAN+rVV10": 1.11, "RPBE": 1.08}], "agreement": {"margin": 0.05, "all methods": {"on_each_member's_sign": {"agree": 2, "disagree": 0, "too_close_to_tell": 1}, "on_each_pair's_order": {"agree": 3, "disagree": 0}}, "HISS against HSE06": {"on_each_member's_sign": {"agree": 2, "disagree": 0, "too_close_to_tell": 1}, "on_each_pair's_order": {"agree": 3, "disagree": 0}, "mean_difference": 0.0433, "mean_absolute_difference_as_percent_of_the_mean_size": 7.3, "mean_absolute_difference_in_changes_between_members_as_percent_of_their_mean_size": 8.3}, "LC-ωPBE against HSE06": {"on_each_member's_sign": {"agree": 2, "disagree": 0, "too_close_to_tell": 1}, "on_each_pair's_order": {"agree": 3, "disagree": 0}, "mean_difference": 0.04, "mean_absolute_difference_as_percent_of_the_mean_size": 6.7, "mean_absolute_difference_in_changes_between_members_as_percent_of_their_mean_size": 7.5}, "r²SCAN against HSE06": {"on_each_member's_sign": {"agree": 2, "disagree": 0, "too_close_to_tell": 1}, "on_each_pair's_order": {"agree": 3, "disagree": 0}, "mean_difference": -0.04, "mean_absolute_difference_as_percent_of_the_mean_size": 6.7, "mean_absolute_difference_in_changes_between_members_as_percent_of_their_mean_size": 9.2}, "r²SCAN+rVV10 against HSE06": {"on_each_member's_sign": {"agree": 2, "disagree": 0, "too_close_to_tell": 1}, "on_each_pair's_order": {"agree": 3, "disagree": 0}, "mean_difference": -0.0367, "mean_absolute_difference_as_percent_of_the_mean_size": 6.1, "mean_absolute_difference_in_changes_between_members_as_percent_of_their_mean_size": 8.3}, "RPBE against HSE06": {"on_each_member's_sign": {"agree": 2, "disagree": 0, "too_close_to_tell": 1}, "on_each_pair's_order": {"agree": 3, "disagree": 0}, "mean_difference": -0.0233, "mean_absolute_difference_as_percent_of_the_mean_size": 11.7, "mean_absolute_difference_in_changes_between_members_as_percent_of_their_mean_size": 16.7}}}, {"quantity": "the top's height over the separated reactants, with the site neutral, any molecule in the gas and any carrier at the band edge of Al₀.₂₅Ga₀.₇₅N, in eV", "methods_and_checks": ["Plane-wave PAW DFT, with waves that fade out about a cutoff of 510 eV and end at 561, the one k-point (¼, ¼, ¼) and 0.01 eV of Gaussian smearing. A learned potential proposed each route, and r²SCAN and HSE06 each relaxed its ends and its elastic band, unless a member's note says otherwise. The other hybrids are single points on HSE06's path, and the other functionals on r²SCAN's. Each member has its own lowest route, so the partner atoms can differ, as well as what the series changes. A route has a start and an end. Each is this route's own local minimum, with the reactants or the products side by side, and their lowest form can lie well under it. A site alone was relaxed once from the clean stack's structure, with no search for lower forms. Against 10 measured activation energies of H₂'s reaction with dangling bonds and of the H's loss, with zero-point terms, HSE06 was 0.35 eV off on average (16% of their size). That missed our marks, but beat predicting no change between like cases. The others' mean misses were: HISS 0.36 eV (17%), r²SCAN 0.39 eV (18%). At the Si and Ge of a channel, its barriers counted from H₂ in the gas were on average 0.33 eV too low (21%), and its energies to free an H atom 0.48 eV too high (18%). Some of the measured barriers count from H₂ dissolved in the oxide, which could move that first error by 0.1 eV (6%) either way. Those are all in Si, SiGe, SiC or SiO₂, and no other material's, passivant's or step's energy was checked."], "members": [{"member": "HF", "note": "In HSE06 and r²SCAN the H that is given off ends bonded to N5, and not as a free atom. In HSE06 the start lies under 0.03 eV below the top, and so is hardly a minimum. In r²SCAN the start reacted as it relaxed, so it was relaxed again with Si167–F293 held apart, at about a learned potential's distance. It is no minimum, and energies that count from it depend on that distance. In r²SCAN the program warned that the band's barrier is doubtful. In r²SCAN no point of the path is higher than its start, which stands for the top.", "HSE06": -0.33, "HISS": -0.36, "LC-ωPBE": -0.38, "r²SCAN": -0.55, "r²SCAN+rVV10": -0.74, "RPBE": 0.03}, {"member": "H₂", "note": "In r²SCAN another route's end, with the products placed otherwise, lies 0.18 eV under this one's, so the barrier from there is that much higher.", "HSE06": 0.77, "HISS": 0.71, "LC-ωPBE": 0.74, "r²SCAN": 0.69, "r²SCAN+rVV10": 0.58, "RPBE": 1.13}, {"member": "H₂O", "note": "In HSE06 and r²SCAN the H that is given off ends bonded to Si167, and not as a free atom.", "HSE06": 1.22, "HISS": 1.23, "LC-ωPBE": 1.24, "r²SCAN": 0.87, "r²SCAN+rVV10": 0.62, "RPBE": 1.62}], "agreement": {"margin": 0.05, "all methods": {"on_each_member's_sign": {"agree": 2, "disagree": 0, "too_close_to_tell": 1}, "on_each_pair's_order": {"agree": 2, "disagree": 0, "too_close_to_tell": 1}}, "HISS against HSE06": {"on_each_member's_sign": {"agree": 3, "disagree": 0}, "on_each_pair's_order": {"agree": 3, "disagree": 0}, "mean_difference": -0.0267, "mean_absolute_difference_as_percent_of_the_mean_size": 4.3, "mean_absolute_difference_in_changes_between_members_as_percent_of_their_mean_size": 4.5}, "LC-ωPBE against HSE06": {"on_each_member's_sign": {"agree": 3, "disagree": 0}, "on_each_pair's_order": {"agree": 3, "disagree": 0}, "mean_difference": -0.02, "mean_absolute_difference_as_percent_of_the_mean_size": 4.3, "mean_absolute_difference_in_changes_between_members_as_percent_of_their_mean_size": 4.5}, "r²SCAN against HSE06": {"on_each_member's_sign": {"agree": 3, "disagree": 0}, "on_each_pair's_order": {"agree": 3, "disagree": 0}, "mean_difference": -0.217, "mean_absolute_difference_as_percent_of_the_mean_size": 28.0, "mean_absolute_difference_in_changes_between_members_as_percent_of_their_mean_size": 17.4}, "r²SCAN+rVV10 against HSE06": {"on_each_member's_sign": {"agree": 3, "disagree": 0}, "on_each_pair's_order": {"agree": 2, "disagree": 0, "too_close_to_tell": 1}, "mean_difference": -0.4, "mean_absolute_difference_as_percent_of_the_mean_size": 51.7, "mean_absolute_difference_in_changes_between_members_as_percent_of_their_mean_size": 26.5}, "RPBE against HSE06": {"on_each_member's_sign": {"agree": 2, "disagree": 0, "too_close_to_tell": 1}, "on_each_pair's_order": {"agree": 3, "disagree": 0}, "mean_difference": 0.373, "mean_absolute_difference_as_percent_of_the_mean_size": 48.3, "mean_absolute_difference_in_changes_between_members_as_percent_of_their_mean_size": 2.6}}}, {"quantity": "the reaction energy between the separated reactants and products, in eV", "methods_and_checks": ["Plane-wave PAW DFT, with waves that fade out about a cutoff of 510 eV and end at 561, the one k-point (¼, ¼, ¼) and 0.01 eV of Gaussian smearing. A learned potential proposed each route, and r²SCAN and HSE06 each relaxed its ends and its elastic band, unless a member's note says otherwise. The other hybrids are single points on HSE06's path, and the other functionals on r²SCAN's. Each member has its own lowest route, so the partner atoms can differ, as well as what the series changes. A route has a start and an end. Each is this route's own local minimum, with the reactants or the products side by side, and their lowest form can lie well under it. A site alone was relaxed once from the clean stack's structure, with no search for lower forms. Against 10 measured activation energies of H₂'s reaction with dangling bonds and of the H's loss, with zero-point terms, HSE06 was 0.35 eV off on average (16% of their size). That missed our marks, but beat predicting no change between like cases. The others' mean misses were: HISS 0.36 eV (17%), r²SCAN 0.39 eV (18%). At the Si and Ge of a channel, its barriers counted from H₂ in the gas were on average 0.33 eV too low (21%), and its energies to free an H atom 0.48 eV too high (18%). Some of the measured barriers count from H₂ dissolved in the oxide, which could move that first error by 0.1 eV (6%) either way. Those are all in Si, SiGe, SiC or SiO₂, and no other material's, passivant's or step's energy was checked."], "members": [{"member": "HF", "note": "In HSE06 and r²SCAN the H that is given off ends bonded to N5, and not as a free atom. In HSE06 the start lies under 0.03 eV below the top, and so is hardly a minimum. In r²SCAN the start reacted as it relaxed, so it was relaxed again with Si167–F293 held apart, at about a learned potential's distance. It is no minimum, and energies that count from it depend on that distance. In r²SCAN the program warned that the band's barrier is doubtful. In r²SCAN no point of the path is higher than its start, which stands for the top.", "HSE06": -0.64, "HISS": -0.82, "LC-ωPBE": -0.82, "r²SCAN": -0.75, "r²SCAN+rVV10": -0.85, "RPBE": -0.21}, {"member": "H₂", "note": "In r²SCAN another route's end, with the products placed otherwise, lies 0.18 eV under this one's, so the barrier from there is that much higher.", "HSE06": 0.59, "HISS": 0.5, "LC-ωPBE": 0.49, "r²SCAN": 0.71, "r²SCAN+rVV10": 0.68, "RPBE": 0.87}], "agreement": {"margin": 0.05, "all methods": {"on_each_member's_sign": {"agree": 2, "disagree": 0}, "on_each_pair's_order": {"agree": 1, "disagree": 0}}, "HISS against HSE06": {"on_each_member's_sign": {"agree": 2, "disagree": 0}, "on_each_pair's_order": {"agree": 1, "disagree": 0}, "mean_difference": -0.135, "mean_absolute_difference_as_percent_of_the_mean_size": 22.0, "mean_absolute_difference_in_changes_between_members_as_percent_of_their_mean_size": 7.3}, "LC-ωPBE against HSE06": {"on_each_member's_sign": {"agree": 2, "disagree": 0}, "on_each_pair's_order": {"agree": 1, "disagree": 0}, "mean_difference": -0.14, "mean_absolute_difference_as_percent_of_the_mean_size": 22.8, "mean_absolute_difference_in_changes_between_members_as_percent_of_their_mean_size": 6.5}, "r²SCAN against HSE06": {"on_each_member's_sign": {"agree": 2, "disagree": 0}, "on_each_pair's_order": {"agree": 1, "disagree": 0}, "mean_difference": 0.005, "mean_absolute_difference_as_percent_of_the_mean_size": 18.7, "mean_absolute_difference_in_changes_between_members_as_percent_of_their_mean_size": 18.7}, "r²SCAN+rVV10 against HSE06": {"on_each_member's_sign": {"agree": 2, "disagree": 0}, "on_each_pair's_order": {"agree": 1, "disagree": 0}, "mean_difference": -0.06, "mean_absolute_difference_as_percent_of_the_mean_size": 24.4, "mean_absolute_difference_in_changes_between_members_as_percent_of_their_mean_size": 24.4}, "RPBE against HSE06": {"on_each_member's_sign": {"agree": 2, "disagree": 0}, "on_each_pair's_order": {"agree": 1, "disagree": 0}, "mean_difference": 0.355, "mean_absolute_difference_as_percent_of_the_mean_size": 57.7, "mean_absolute_difference_in_changes_between_members_as_percent_of_their_mean_size": 12.2}}}, {"quantity": "the reverse barrier, in eV", "methods_and_checks": ["Plane-wave PAW DFT, with waves that fade out about a cutoff of 510 eV and end at 561, the one k-point (¼, ¼, ¼) and 0.01 eV of Gaussian smearing. A learned potential proposed each route, and r²SCAN and HSE06 each relaxed its ends and its elastic band, unless a member's note says otherwise. The other hybrids are single points on HSE06's path, and the other functionals on r²SCAN's. Each member has its own lowest route, so the partner atoms can differ, as well as what the series changes. A route has a start and an end. Each is this route's own local minimum, with the reactants or the products side by side, and their lowest form can lie well under it. A site alone was relaxed once from the clean stack's structure, with no search for lower forms. Against 10 measured activation energies of H₂'s reaction with dangling bonds and of the H's loss, with zero-point terms, HSE06 was 0.35 eV off on average (16% of their size). That missed our marks, but beat predicting no change between like cases. The others' mean misses were: HISS 0.36 eV (17%), r²SCAN 0.39 eV (18%). At the Si and Ge of a channel, its barriers counted from H₂ in the gas were on average 0.33 eV too low (21%), and its energies to free an H atom 0.48 eV too high (18%). Some of the measured barriers count from H₂ dissolved in the oxide, which could move that first error by 0.1 eV (6%) either way. Those are all in Si, SiGe, SiC or SiO₂, and no other material's, passivant's or step's energy was checked."], "members": [{"member": "H₂", "note": "In r²SCAN another route's end, with the products placed otherwise, lies 0.18 eV under this one's, so the barrier from there is that much higher.", "HSE06": 0.12, "HISS": 0.17, "LC-ωPBE": 0.21, "r²SCAN": 0.13, "r²SCAN+rVV10": 0.14, "RPBE": 0.08}, {"member": "H₂O", "note": "In HSE06 and r²SCAN the H that is given off ends bonded to Si167, and not as a free atom.", "HSE06": 0.79, "HISS": 0.93, "LC-ωPBE": 0.88, "r²SCAN": 0.79, "r²SCAN+rVV10": 0.79, "RPBE": 0.75}], "agreement": {"margin": 0.05, "all methods": {"on_each_member's_sign": {"agree": 2, "disagree": 0}, "on_each_pair's_order": {"agree": 1, "disagree": 0}}, "HISS against HSE06": {"on_each_member's_sign": {"agree": 2, "disagree": 0}, "on_each_pair's_order": {"agree": 1, "disagree": 0}, "mean_difference": 0.095, "mean_absolute_difference_as_percent_of_the_mean_size": 20.9, "mean_absolute_difference_in_changes_between_members_as_percent_of_their_mean_size": 13.4}, "LC-ωPBE against HSE06": {"on_each_member's_sign": {"agree": 2, "disagree": 0}, "on_each_pair's_order": {"agree": 1, "disagree": 0}, "mean_difference": 0.09, "mean_absolute_difference_as_percent_of_the_mean_size": 19.8, "mean_absolute_difference_in_changes_between_members_as_percent_of_their_mean_size": 0.0}, "r²SCAN against HSE06": {"on_each_member's_sign": {"agree": 2, "disagree": 0}, "on_each_pair's_order": {"agree": 1, "disagree": 0}, "mean_difference": 0.005, "mean_absolute_difference_as_percent_of_the_mean_size": 1.1, "mean_absolute_difference_in_changes_between_members_as_percent_of_their_mean_size": 1.5}, "r²SCAN+rVV10 against HSE06": {"on_each_member's_sign": {"agree": 2, "disagree": 0}, "on_each_pair's_order": {"agree": 1, "disagree": 0}, "mean_difference": 0.01, "mean_absolute_difference_as_percent_of_the_mean_size": 2.2, "mean_absolute_difference_in_changes_between_members_as_percent_of_their_mean_size": 3.0}, "RPBE against HSE06": {"on_each_member's_sign": {"agree": 2, "disagree": 0}, "on_each_pair's_order": {"agree": 1, "disagree": 0}, "mean_difference": -0.04, "mean_absolute_difference_as_percent_of_the_mean_size": 8.8, "mean_absolute_difference_in_changes_between_members_as_percent_of_their_mean_size": 0.0}}}, {"quantity": "the reaction energy, in eV", "methods_and_checks": ["Plane-wave PAW DFT, with waves that fade out about a cutoff of 510 eV and end at 561, the one k-point (¼, ¼, ¼) and 0.01 eV of Gaussian smearing. A learned potential proposed each route, and r²SCAN and HSE06 each relaxed its ends and its elastic band, unless a member's note says otherwise. The other hybrids are single points on HSE06's path, and the other functionals on r²SCAN's. Each member has its own lowest route, so the partner atoms can differ, as well as what the series changes. A route has a start and an end. Each is this route's own local minimum, with the reactants or the products side by side, and their lowest form can lie well under it. A site alone was relaxed once from the clean stack's structure, with no search for lower forms. Against 10 measured activation energies of H₂'s reaction with dangling bonds and of the H's loss, with zero-point terms, HSE06 was 0.35 eV off on average (16% of their size). That missed our marks, but beat predicting no change between like cases. The others' mean misses were: HISS 0.36 eV (17%), r²SCAN 0.39 eV (18%). At the Si and Ge of a channel, its barriers counted from H₂ in the gas were on average 0.33 eV too low (21%), and its energies to free an H atom 0.48 eV too high (18%). Some of the measured barriers count from H₂ dissolved in the oxide, which could move that first error by 0.1 eV (6%) either way. Those are all in Si, SiGe, SiC or SiO₂, and no other material's, passivant's or step's energy was checked."], "members": [{"member": "H₂", "note": "In r²SCAN another route's end, with the products placed otherwise, lies 0.18 eV under this one's, so the barrier from there is that much higher.", "HSE06": 0.45, "HISS": 0.41, "LC-ωPBE": 0.39, "r²SCAN": 0.44, "r²SCAN+rVV10": 0.43, "RPBE": 0.57}, {"member": "H₂O", "note": "In HSE06 and r²SCAN the H that is given off ends bonded to Si167, and not as a free atom.", "HSE06": 0.42, "HISS": 0.39, "LC-ωPBE": 0.42, "r²SCAN": 0.31, "r²SCAN+rVV10": 0.32, "RPBE": 0.32}], "agreement": {"margin": 0.05, "all methods": {"on_each_member's_sign": {"agree": 2, "disagree": 0}, "on_each_pair's_order": {"agree": 0, "disagree": 0, "too_close_to_tell": 1}}, "HISS against HSE06": {"on_each_member's_sign": {"agree": 2, "disagree": 0}, "on_each_pair's_order": {"agree": 0, "disagree": 0, "too_close_to_tell": 1}, "mean_difference": -0.035, "mean_absolute_difference_as_percent_of_the_mean_size": 8.0, "mean_absolute_difference_in_changes_between_members_as_percent_of_their_mean_size": null}, "LC-ωPBE against HSE06": {"on_each_member's_sign": {"agree": 2, "disagree": 0}, "on_each_pair's_order": {"agree": 0, "disagree": 0, "too_close_to_tell": 1}, "mean_difference": -0.03, "mean_absolute_difference_as_percent_of_the_mean_size": 6.9, "mean_absolute_difference_in_changes_between_members_as_percent_of_their_mean_size": null}, "r²SCAN against HSE06": {"on_each_member's_sign": {"agree": 2, "disagree": 0}, "on_each_pair's_order": {"agree": 0, "disagree": 0, "too_close_to_tell": 1}, "mean_difference": -0.06, "mean_absolute_difference_as_percent_of_the_mean_size": 13.8, "mean_absolute_difference_in_changes_between_members_as_percent_of_their_mean_size": null}, "r²SCAN+rVV10 against HSE06": {"on_each_member's_sign": {"agree": 2, "disagree": 0}, "on_each_pair's_order": {"agree": 0, "disagree": 0, "too_close_to_tell": 1}, "mean_difference": -0.06, "mean_absolute_difference_as_percent_of_the_mean_size": 13.8, "mean_absolute_difference_in_changes_between_members_as_percent_of_their_mean_size": null}, "RPBE against HSE06": {"on_each_member's_sign": {"agree": 2, "disagree": 0}, "on_each_pair's_order": {"agree": 0, "disagree": 0, "too_close_to_tell": 1}, "mean_difference": 0.01, "mean_absolute_difference_as_percent_of_the_mean_size": 25.3, "mean_absolute_difference_in_changes_between_members_as_percent_of_their_mean_size": null}}}]}